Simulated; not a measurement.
{"formula": "NaInOSe", "space_group": "Pmc2_1", "property": "electric field gradients and quadrupole couplings", "method": {"name": "r²SCAN", "program": "our DFT code", "known_error": "In our tests on 74 crystals, 83 quadrupole couplings of various elements lay typically 10% from the measured ones, and within 25% four times in five, though small ones can be far off."}, "notes": ["The gradients are for atoms at rest. Vzz is the tensor's principal value of largest size. A coupling is the size of eQVzz/h, for the isotope's tabulated quadrupole moment Q (Stone, IAEA, INDC(NDS)-0833, 2021).", "Spin–orbit coupling is left out, which can move the gradients at and beside In. In our tests it moved some heavy elements' by next to nothing, and Bi's in Bi₂Se₃ by over half.", "The remaining notes are on the crystal's structure and ground state.", "The gap of an oxide of Zn, Cd, In or tetravalent Sn in r²SCAN is often half the real one."], "caution": "Some of these results are doubtful; see the notes after them.", "structure": {"cell": {"a": 4.07, "b": 7.506, "c": 6.041}, "sites": [["Na", "2a", 0, 0.2199, 0], ["In", "2b", 0.5, 0.3778, 0.4069], ["O", "2b", 0.5, 0.3796, 0.0634], ["Se", "2a", 0, 0.1868, 0.5183]], "relaxed_in": "r²SCAN", "starting_structure": "a calculated one from the Open Quantum Materials Database"}, "values": {"sites": {"Na": {"Vzz_1e21_V_per_m2": -0.7, "asymmetry": 0.89, "isotope": "23Na", "quadrupole_coupling_size_MHz": 1.75, "highest_NQR_line_MHz": 0.982}, "In": {"Vzz_1e21_V_per_m2": -7.79, "asymmetry": 0.14, "Vzz_axis": "at 24° to its shortest bond (to O)", "isotope": "115In", "quadrupole_coupling_size_MHz": 145, "highest_NQR_line_MHz": 24.2}, "O": {"Vzz_1e21_V_per_m2": 7.05, "asymmetry": 0.93, "isotope": "17O", "quadrupole_coupling_size_MHz": 4.36, "highest_NQR_line_MHz": 1.17}, "Se": {"Vzz_1e21_V_per_m2": -21.3, "asymmetry": 0.45}}}, "ground_state": {"method": "r²SCAN", "program": "our DFT code", "energy_above_hull_meV_per_atom": 74, "magnetic_order": "none"}, "repeats": [{"of": "a calculation of field gradients", "report": ["Electric field gradients at In, by VASP in r²SCAN, for the crystal at rest. Vzz is the tensor's principal value of largest size, in 10²¹ V/m², and η its asymmetry. C_Q is the size of eQVzz/h, for ¹¹⁵In, which has spin 9/2 and Q = +772 mb. Every atom is held where it was in our DFT code's calculation of the field gradients.", "In: Vzz = −5.72 at 23° to its shortest bond (to O) and η = 0.01, so ¹¹⁵In has C_Q = 107 MHz and its highest NQR line at 17.8 MHz.", "Among this site's atoms, Vzz lies along 2 different directions.", "Vzz at other sites: Na −0.69 (with η = 0.93, so of unsure sign), O +7.22 (with η = 0.93, so of unsure sign), Se −20.8.", "Spin–orbit coupling is left out, which can move the gradients at and beside In.", "In our tests in r²SCAN, gradients of over 10²¹ V/m² differed between the two codes by 2.5% in the median, and by 14% or more at one site in ten.", "The number of sites follows from the structure, which the repeat holds, so it isn't checked."]}], "notes_on_the_results": {"notes": ["Among the atoms of In, Vzz lies along 2 different directions.", "By Löwdin's projections, In's p orbital along the axis of Vzz holds 0.43 electrons, and the two across it 0.48 each on average. These counts move charge from anions to cations, so they compare only between sites with like neighbours, and to about 0.03 electron. In our tests an imbalance of under 0.2 electron followed the gradient poorly.", "Where the asymmetry is near 1, Vzz's sign and axis say little."]}, "run_times": {"this_property": ["Our DFT code, r²SCAN single point with electric field gradients (8 atoms, 200 k-points): 10 s on 4 vCPUs (AMD EPYC).", "Our DFT code, r²SCAN single point (8 atoms, 200 k-points): 34 s on 4 vCPUs (Intel Xeon).", "Together these used 2.9 vCPU-minutes."]}}